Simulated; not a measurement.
{"film": "CuAl", "face": "η₂-CuAl(001)", "precursor": "Cu(hfac)(cod)", "co_reactants": ["Al(CH3)2Cl", "H2"], "abbreviations": {"cod": "1,5-cyclooctadiene, C8H12", "Hhfac": "hexafluoroacetylacetone (enol), C5H2O2F6", "hfac": "hexafluoroacetylacetonate, C5HO2F6"}, "about": "A calculated cycle of thermal atomic layer deposition (ALD), in growth on one face of the film itself, so it says nothing of nucleation on another material. Its values are calculated, and use a measurement only where they say so. The precursor and the process may never have been tried, and volatility wasn't calculated. * marks an adsorbed species, (g) a gas and (s) a solid. Formulas show which atoms are joined, and no multiple bonds.", "caveat": "In rev-vdW-DF2's tests of this slab with Cl, CO and an adatom, a finer k-mesh than the energies' moved an energy of adsorption by up to 0.02 eV (1.6%), a wider cell (where the site was the same) by 0.01 eV (1.1%), and more held layers by 0.05 eV (3.6%), where the percentages are of those energies' mean size. The film is taken to be this form of the crystal, though it may grow in another, or be amorphous.", "series": ["Thermal ALD on η₂-CuAl(001) with Al(CH3)2Cl and then H2, in which the metal's precursor changes", "Thermal ALD on η₂-CuAl(001) from Cu(hfac)(cod), in which the co-reactant changes", "Thermal ALD from Cu(hfac)(cod) and Al(CH3)2Cl and then H2, in which the film or its face changes"], "conditions": "Cu(hfac)(cod) at 10 Pa for 2 s, then Al(CH3)2Cl at 100 Pa for 10 s, then H2 at 100 Pa for 10 s, each followed by 5 s in vacuum. Single Al(CH3)2Cl units are in equilibrium with larger molecules, which are taken to land as such units with no barrier.", "method": {"slab": "The slab was cut from the crystal at rev-vdW-DF2's lattice (a = 12.064, b = 4.085, c = 6.914 Å), and is 11.3 Å thick, with its lowest 70% of atoms held and Al and Cu outermost. That cell is monoclinic, with β = 124.9°. In rev-vdW-DF2 it had the lowest surface energy of 43 endings of 6 low-index faces that aren't polar, each in its smallest cell, at chemical potentials midway between those of the film's equilibria with its two neighbouring solids.", "dft": "Plane-wave PAW DFT in our DFT code. Each adsorbed fragment and each step was calculated alone on a slab about 11 to 14 Å wide. Learned potentials proposed poses and paths, and rev-vdW-DF2 gave the structures and the adsorbates' harmonic vibrations. r²SCAN+rVV10, optB88-vdW and RPBE are single points on those. optB88-vdW is close kin to rev-vdW-DF2, so their agreement shows little. RPBE has no dispersion, and can leave a molecule unbound on those structures, which acts as a false barrier to its landing, so its kinetics means little for bulky precursors.", "network": "The steps were listed by rule: the loss of each ligand, the scissions of small fragments, chosen transfers of H and of ligands, and the ways to volatile products. A step outside that list may be faster. A metal complex or silane that any of our cycles doses is taken only in the pose in which it lands, even where a step makes it on the face. Some have a form that is lower by 0.2 to about 2 eV, so such a step can be far too slow. A larger ligand breaks down only by the one or two routes that a rough search with the learned potential PET-MAD found easiest, and takes H in one order. That choice matters: for one Ru precursor, adding other cycles' carbon fragments cut the growth 7 to 600 times, and the precursor's own deposition thousands of times. The co-reactant by itself runs on all this cycle's steps, which depend on the precursor's ligands, so its own deposit, and whether growth counts as self-limited, can differ greatly between cycles on one face.", "rates": "Harmonic transition-state theory, on the adsorbates' own modes less a saddle's lowest, with those under 50 cm⁻¹ raised to that, and ideal gases with their full entropy. There's no tunnelling, and equivalent paths count once. Diffusion and a molecule's landing in its adsorbed state are assumed to have no barrier. An atom joins or leaves a solid, with no barrier, as a bare adatom. On a flat face a lone one usually lies well above the solid, so the last ligand may leave more easily at a real step or island. A metal atom can also do so with one of the face's O, as at a kink, and in a further run with one halogen. Either can give etching, which may or may not be real. Where DFT's layers of a compound film's own elements, or of Al or Zn, gather into islands, atoms also pass straight between those and the solids, which can speed etching as well as growth, though a step's values are a lone adatom's. Other atoms first have to leave theirs.", "simulation": "Our own mean-field rate equations, with 15 sites a nm² and nothing fitted to measurements, ran from the clean face for up to 100 cycles. Residues can go on building up for thousands, so even a growth that isn't marked as still changing may later fall, or stop. By-products never return, one with a metal, Si or B but no C or H leaves no faster than its vapour pressure in that functional allows (where it isn't also a reactant, and the calculated solids and 100 Pa of O2 can make it up; RPBE's is often many powers of ten above the others', and can give false etching), and the face keeps its structure. In a cycle, residues stay on top and block the face, and a solid that their chemical potentials favour is only noted. The precursor was also run by itself, on the steps that all its cycles on this face share, and once more with its metal's carbides, nitrides, oxides and phosphides free to grow and one atomic layer of the film within reach. Any carbon of its own can also become graphite, with no barrier, in a third such run, and in no other. In those three its own O, and its N except on a nitride, are crowded as its other fragments are. No other solid has a surface of its own, so the model can miss the growth of an oxide that ends a real window. The cycles ended sooner only where they repeated exactly, or were very slow to integrate. Any others are marked as still changing if their deposit varied by over 5% plus 0.005 atoms a nm² in the last 30, unless they swing. A swing's mean can depend on the time steps. The metal and each calculated compound of the film's two elements can grow, with no barrier to nucleation or to mixing, though a bare metal atom reaches a compound only through its pure solid, and one atomic layer of the earlier film can react in each cycle, or in the whole of a reactant's run by itself. Many windows rest on that depth. Bare foreign adatoms that are under 1e-20 a site name no solid, unless the face also holds islands of them, or bare carbon chains.", "crowding": "A fragment's binding weakens as in DFT's layers of it, or of one with the same two or more atoms other than H, and steeply beyond the densest, which a small cell can make too sharp for a large ligand. Any other, and NH3, is raised by the layer's spreading pressure times its van der Waals footprint, and if it's volatile by at most its binding. Any attraction in DFT's layers is left out, unless single atoms gather into islands. A gas with a calculated vapour pressure counts as volatile above 1e-4 Pa, a sharp switch that can itself start or stop the growth. Only this cycle's own layers lend their curves, so another cycle on this face may crowd the same fragment differently. A molecule that may lie on top of the layer takes almost no room, so one that evaporates slowly can pile up past a layer. A metal complex's saddle is raised as its reactants are, and any other by the mean of its two sides. There are no hydrogen bonds between unlike species, so NH3 and H2O are hindered too much. In 5678 of our rev-vdW-DF2 calculations of a fragment or a saddle in a layer of another, made after this rule was chosen, the mean rise was 0.52 eV, and 0.80 eV by this rule, whose mean error was 0.50 eV (77% of the rises' mean size). 40% of those layers were of O, CO, Cl or F, and 75% on pure metals. A full layer can jam, since a step's products need their whole size in it, which can give a false lack of growth. Growth can be very sensitive to those sizes: making one residue 7% smaller cut one cycle's a hundredfold, and giving fragments that differ only in H their own sizes, in place of one, moved some onsets by over 200 K, in several functionals alike. The model also assumes that H crowds only H, that bare metal atoms crowd only each other, that a co-reactant's own O, N, halogen, Si, B, Al or Zn species crowd only each other (but for O beside a halide or oxide precursor), and that all the rest crowd each other. In DFT's layers those groups do crowd each other. The assumption stands in for a real layer's defects and for reactions on top of it, so the groups' amounts can add up to more than a real face holds. One further run has a single group. Where a layer was calculated in two cells, and its lone fragment binds more strongly in the wider one than in the narrower, that gain is left out, as is any smaller repulsion."}, "checks_against_measurements": ["This model missed our pass mark against published processes (70% of each outcome right, and temperatures within 50 K, better than guessing their median and 75% in order). So did an earlier version, whose cases guided its changes. It ran at its own doses, on flat faces, and is fitted to no case, but wasn't built blind to any. Growth counted, self-limited or not, at any temperature that the paper tried, unless one foreign solid stayed favoured. The figures are rev-vdW-DF2's. Its new cases are too few for a pass. Of 6 processes that grew the metal, it grew it in 3, but all of those are just old cases with one more dose. In 6 that grew an oxide or a nitride, it grew no metal, but nothing else either. For 7 precursors, its temperatures of decomposition were a mean 219 K from the published ones (42% of the absolute temperature; +162 K with its sign), or 120 K (23%; +40 K) if their carbon can become graphite, against 85 K for guessing their median. Many of the published ones are only upper bounds, and one is disputed. On the old cases, which are no test of the changes, it grew the metal in 19 of the 24 that did (RPBE in 4, and rev-vdW-DF2 in 2 if every adsorbate crowds every other), and wrongly in 3 of the 11 that didn't. It was off by 78 K (16%; +58 K) in 18 lowest reported temperatures of growth, against 47 K for guessing, and by 267 K (50%; +255 K) in 8 of decomposition, or 126 K (24%; +37 K) with graphite, against 86 K. Temperatures outside 50 to 650 °C count as those ends, and without graphite 9 of the 15 precursors didn't decompose below 650 °C. Most of the processes that grew the metal burn the ligands of Ru, Rh or Ir, and none confirms the model's growth from a chloride, or of a silicide or an aluminide.", "The model also missed our pass mark on published processes for Co, Cu, Ni, Pt, W and four nitrides, with no silicide or aluminide among them. They were listed beforehand, but the model was then changed after runs on closely related cycles, and a few weren't calculated. In rev-vdW-DF2 it grew the metal in 13 of 15 that did (7 if every adsorbate crowds every other, and 4 in RPBE), though two of those were only a Cu precursor's own decomposition. The count stayed at 13 until more of nitrogen's steps were added, which made it 14, but that came after these results had been seen, so the gain is no test. It grew the metal in just 2 of 12 more that had been set aside as poorer tests. It grew a conducting nitride in 2 of 10 that did, and only from 450 °C. Of 28 that gave an oxide, another nitride or nothing, it wrongly grew the conductor in 11 (4 with that crowding), and nothing in 14. With O₂ or O₃ as the only co-reactant, all 12 processes of Co, Cu, Ni and W really gave oxides, but it gave the metal in 7. It was off by a mean 122 K (23% of the absolute temperature; +89 K with its sign) in 11 lowest reported temperatures of growth, most of all on the nitrides, against 79 K for guessing their median. In 11 temperatures of decomposition, many only bounds and none on Cu or Ni, it was off by 264 K (51%; +264 K), or 135 K (26%; +84 K) with graphite, against 66 K. Those figures count as 650 °C the 2 that didn't grow below that, and the 7 that didn't decompose (1 with graphite).", "Against the tabulated enthalpies of 26 whole reactions of 12 precursors (halides, carbonyls and RuO₄), for each molecule of precursor, the mean absolute error was 1.57 eV (47% of the mean size) in rev-vdW-DF2, 1.59 (47%) in r²SCAN+rVV10, 1.94 (57%) in optB88-vdW and 1.76 (52%) in RPBE. Every one was too far uphill in every method, so the methods' spread doesn't show this error. VASP repeated three of them in all but RPBE, and was a further 0.05 to 0.36 eV uphill (2% to 13% of the error). In rev-vdW-DF2, 93 differences between them of over 0.3 eV (5.1 on average) were 15% off, and 95% had the right sign. So rev-vdW-DF2 missed our pass mark (0.5 eV and 15%). For 3 that burn two precursors' ligands, the mean absolute error was 5.53 eV (8.9% of the mean size) in rev-vdW-DF2, 4.46 (7.1%) in r²SCAN+rVV10, 5.67 (9.1%) in optB88-vdW and 4.88 (7.8%) in RPBE. So rev-vdW-DF2 missed our pass mark (the same).", "Against 15 barriers of small molecules on Ru, Rh, Ir and NiAl, derived from measurements (three are those of functionals that match molecular beams, one of them RPBE), the mean absolute error was 0.41 eV (46% of the mean size) in rev-vdW-DF2, 0.50 (55%) in r²SCAN+rVV10, 0.35 (39%) in optB88-vdW and 0.16 (18%) in RPBE. On average rev-vdW-DF2 put the 7 from the gas 0.56 eV (77%) too low, the 5 splittings on the surface 0.29 eV (31%) too low and the 3 recombinations 0.28 eV (22%) too high. In rev-vdW-DF2, 29 differences between them of over 0.2 eV (0.87 on average) were 58% off, and 86% had the right sign. So rev-vdW-DF2 missed our pass mark (0.2 eV and 25%, with differences under 50% off and 85% right in sign). RPBE met it. Trends between faces are barely tested. No measured case had a halogen, a precursor or a large ligand, or was on Mo or a silicide.", "Against 9 binding energies of H, O and small molecules on Ru, Rh and Ir, derived from measurements, the mean absolute error was 0.33 eV (29% of the mean size) in rev-vdW-DF2, 0.49 (43%) in r²SCAN+rVV10, 0.33 (29%) in optB88-vdW and 0.29 (25%) in RPBE. In rev-vdW-DF2, all of them were too strong. RPBE's error is mostly that of NH₃ and two alkanes, which it binds too weakly or not at all. In rev-vdW-DF2, 7 differences between them of over 0.2 eV (0.61 on average) were 25% off, and 100% had the right sign. So rev-vdW-DF2 missed our pass mark (0.2 eV and 25%, with differences under 50% off and 85% right in sign). Trends between faces are barely tested. No measured case had a halogen, a precursor or a large ligand, or was on Mo or a compound."], "this_network": {"fragments": 143, "steps": {"with a saddle": 184, "with no saddle on their lowest proposed path": 5, "with an estimated top": 5, "dropped, since a fragment of theirs falls apart by itself": 2, "left out for want of a value": 1}, "layers": 18, "left_out": ["AlH(hfac)* → AlH* + hfac*"]}, "how_steps_are_given": "Each functional's list is the reaction energy and the barrier (electronic, in eV), and log10 of the rate constant per second at 200, 300 and 400 °C. All are for the bare face, and count from reactants that lie apart, so crowding changes them. A rate is the constant times each reactant's coverage, and a landing's is for one site at its dose's pressure. The bonds and the prefactor are rev-vdW-DF2's, and the prefactor goes with the electronic barrier at 300 °C. The lists of fastest steps rank only scissions, chosen transfers and desorption, and not additions or most other reverse steps, which may be faster.", "cycle": {"simulation": "rev-vdW-DF2's at 400 °C", "outcome": "no growth of CuAl, with solid Al2O3 favoured", "route": "A closed route for one unit of film, which doesn't run at any useful rate. It's pieced together from the commonest steps in any of that simulation's cycles, with a preference for taking up a co-reactant and for ordinary by-products.", "net": {"reaction": "Cu(hfac)(cod)(g) + 3/2 [Al(CH3)2Cl]2(g) + 10 H2(g) → CuAl(s) + 2 Al(CH3)3(g) + cod(g) + CH3CCH(g) + C2H4(g) + 3 HCl(g) + 2 H2O(g) + 6 HF(g)", "electronic energy, and free energy at 200, 300 and 400 °C with each gas at 1 bar, in eV": {"rev-vdW-DF2": [2.49, -0.37, -1.17, -1.93], "r²SCAN+rVV10": [2.78, -0.09, -0.88, -1.65], "optB88-vdW": [3.05, 0.19, -0.61, -1.37], "RPBE": [0.24, -2.63, -3.42, -4.19]}, "agreement": "The functionals agree on the sign at 300 °C, where they differ by up to 2.81 eV, or 185% of its mean size.", "by_other_methods": {"about": "Enthalpy at 298 K, partly from measurement. The gases and the solid's free atoms are in each method, in Gaussians, with rev-vdW-DF2's vibrations. The atoms condense by their elements' measured enthalpies of sublimation (CRC Handbook, 2000), and a compound forms from its elements in rev-vdW-DF2. It has no spin–orbit coupling, whose lowering of a heavy atom would put deposition further downhill. No rate or simulation uses it. Against the tabulated enthalpies of 12 reductions of gaseous halides and oxides by H₂, the mean absolute error was 0.46 eV (20% of the mean size) in ωB97M-V, 0.55 (23%) in ωB97M(2) and 0.35 (15%) in CCSD(T). So ωB97M-V missed our pass mark (0.5 eV and 15%). On the 26 reactions by which the slabs' methods were checked, the mean absolute error was 0.72 eV (21% of the mean size) in ωB97M-V, 0.85 (25%) in ωB97M(2) and 0.32 (9.4%) in CCSD(T). On the 3 that burn ligands, the mean absolute error was 1.68 eV (2.7% of the mean size) in ωB97M-V, 1.68 (2.7%) in ωB97M(2) and 0.32 (2.1%) in CCSD(T) (on the 1 that gave a value). No scored case had Rh or Ir.", "enthalpy_at_25_°C_eV": {"ωB97M-V": 2.74, "ωB97M(2)": 2.86}}}, "doses": [{"dose": "Cu(hfac)(cod)", "sum": "4/5 CuAl(s) + Cu(hfac)(cod)(g) → 1/5 Cu9Al4(s) + cod(g) + CCCHC(C)O* + 6 F* + O*", "steps": [{"step": "Cu(hfac)(cod)(g) → Cu(hfac)(cod)*", "rev-vdW-DF2": [-3.26, 0.0, 3.6, 3.6, 3.5], "r²SCAN+rVV10": [-3.56, 0.0, 3.6, 3.6, 3.5], "optB88-vdW": [-3.63, 0.0, 3.6, 3.6, 3.5], "RPBE": [-1.13, 0.0, 3.6, 3.6, 3.5]}, {"step": "Cu(hfac)(cod)* → Cu(CF2C(O)CHC(CF3)O)(cod)* + F*, with no saddle by assumption", "note": "Many starts of Cu(hfac)(cod)* fell apart as they relaxed on the learned potential PET-MAD, so the simulation lets it split and rejoin with no saddle, beside any path that has one. DFT didn't test that.", "reaction_energy_eV": {"rev-vdW-DF2": -1.88, "r²SCAN+rVV10": -1.76, "optB88-vdW": -2.05, "RPBE": -1.58}}, {"step": "Cu(CF2C(O)CHC(CF3)O)(cod)* → Cu(cod)* + CF2C(O)CHC(CF3)O*", "rev-vdW-DF2": [-0.77, 10.4, 11.1, 11.6], "r²SCAN+rVV10": [-0.86, 0.35, 10.2, 10.9, 11.5], "optB88-vdW": [-0.56, 0.38, 9.9, 10.7, 11.2], "RPBE": [-0.91, 0.0, 13.0, 13.1, 13.1], "bonds_at_the_saddle": "Cu–O 2.77 Å", "log10_prefactor": 14.0}, {"step": "CF2C(O)CHC(CF3)O* → CF3C(O)CHC(CF)O* + F*", "note": "Its lowest proposed path had no saddle. Any further barrier is the height of a pose on that path over the lowest one.", "rev-vdW-DF2": [-1.8, 0.08, 12.2, 12.3, 12.4], "r²SCAN+rVV10": [-1.74, 0.1, 12.0, 12.1, 12.2], "optB88-vdW": [-1.96, 0.04, 12.5, 12.6, 12.6], "RPBE": [-1.72, 0.14, 11.5, 11.7, 11.9], "log10_prefactor": 13.0}, {"step": "CF3C(O)CHC(CF)O* → CF2C(O)CHC(CF)O* + F*", "rev-vdW-DF2": [-1.53, 0.24, 10.1, 10.5, 10.8], "r²SCAN+rVV10": [-1.55, 0.23, 10.2, 10.6, 10.9], "optB88-vdW": [-1.69, 0.21, 10.4, 10.7, 11.0], "RPBE": [-1.03, 0.4, 8.4, 9.2, 9.7], "bonds_at_the_saddle": "C–F 1.58 Å", "log10_prefactor": 12.6}, {"step": "Cu(cod)* → Cu* + cod*", "rev-vdW-DF2": [0.15, 0.94, 3.1, 4.9, 6.1], "r²SCAN+rVV10": [0.62, 1.47, -2.5, 0.2, 2.2], "optB88-vdW": [-0.08, 0.7, 5.7, 7.0, 7.9], "RPBE": [-0.13, 0.56, 7.2, 8.2, 8.9], "bonds_at_the_saddle": "Cu–C 4.13 Å", "log10_prefactor": 13.2}, {"step": "cod* → cod(g)", "rev-vdW-DF2": [1.38, 1.38, 3.5, 6.0, 7.8], "r²SCAN+rVV10": [1.35, 1.35, 3.8, 6.3, 8.0], "optB88-vdW": [1.53, 1.53, 1.9, 4.7, 6.6], "RPBE": [0.26, 0.26, 13.0, 13.1, 13.1], "log10_prefactor": 18.1}, {"step": "CF2C(O)CHC(CF)O* → CC(O)CHC(CF2)O* + F*", "rev-vdW-DF2": [-2.48, 0.4, 8.9, 9.6, 10.2], "r²SCAN+rVV10": [-2.61, 0.4, 8.9, 9.6, 10.2], "optB88-vdW": [-2.48, 0.42, 8.6, 9.4, 10.0], "RPBE": [-2.77, 0.37, 9.2, 9.9, 10.4], "bonds_at_the_saddle": "C–F 1.72 Å", "log10_prefactor": 13.1}, {"step": "CC(O)CHC(CF2)O* → CC(O)CHC(CF)O* + F*", "rev-vdW-DF2": [-1.58, 0.18, 11.2, 11.5, 11.7], "r²SCAN+rVV10": [-1.69, 0.16, 11.5, 11.7, 11.9], "optB88-vdW": [-1.72, 0.12, 11.9, 12.1, 12.2], "RPBE": [-1.39, 0.28, 10.2, 10.7, 11.0], "bonds_at_the_saddle": "C–F 1.82 Å", "log10_prefactor": 13.1}, {"step": "CC(O)CHC(CF)O* → CC(O)CHC(C)O* + F*", "rev-vdW-DF2": [-2.13, 0.15, 12.2, 12.4, 12.6], "r²SCAN+rVV10": [-2.06, 0.29, 10.7, 11.2, 11.5], "optB88-vdW": [-2.17, 0.09, 12.8, 12.9, 13.0], "RPBE": [-2.11, 0.1, 12.8, 12.9, 13.0], "bonds_at_the_saddle": "C–F 1.93 Å", "log10_prefactor": 13.7}, {"step": "CC(O)CHC(C)O* → CCCHC(C)O* + O*", "rev-vdW-DF2": [-0.87, 0.96, 3.5, 5.2, 6.5], "r²SCAN+rVV10": [-0.66, 1.09, 2.1, 4.1, 5.5], "optB88-vdW": [-1.11, 0.77, 5.5, 6.9, 7.9], "RPBE": [-0.94, 0.9, 4.1, 5.8, 6.9], "bonds_at_the_saddle": "C–O 1.90 Å", "log10_prefactor": 13.7}, {"step": "Cu* → Cu(s)", "reaction_energy_eV": {"rev-vdW-DF2": -0.56, "r²SCAN+rVV10": -0.84, "optB88-vdW": -0.5, "RPBE": -0.47}}, {"step": "9/5 CuAl(s) → 1/5 Cu9Al4(s) + Al*", "times": "4/9", "reaction_energy_eV": {"rev-vdW-DF2": 0.4, "r²SCAN+rVV10": 0.63, "optB88-vdW": 0.31, "RPBE": 0.45}}, {"step": "4 Cu(s) + Al* → Cu4Al(s)", "times": "1/4", "reaction_energy_eV": {"rev-vdW-DF2": -0.73, "r²SCAN+rVV10": -0.99, "optB88-vdW": -0.61, "RPBE": -0.83}}, {"step": "9/7 Cu4Al(s) + Al* → 4/7 Cu9Al4(s)", "times": "0.1944", "reaction_energy_eV": {"rev-vdW-DF2": -0.99, "r²SCAN+rVV10": -1.3, "optB88-vdW": -0.81, "RPBE": -1.01}}]}, {"dose": "Al(CH3)2Cl", "sum": "1/5 Cu9Al4(s) + 3/2 [Al(CH3)2Cl]2(g) → 9/5 CuAl(s) + 2 Al(CH3)3(g) + 3 Cl*", "steps": [{"step": "[Al(CH3)2Cl]2(g) → 2 Al(CH3)2Cl*", "times": "3/2", "rev-vdW-DF2": [-1.94, 0.0, 4.4, 2.6, 1.0], "r²SCAN+rVV10": [-2.22, 0.0, 4.7, 3.8, 2.2], "optB88-vdW": [-1.97, 0.0, 4.5, 3.0, 1.4], "RPBE": [-0.6, 0.0, 1.1, -0.8, -2.5]}, {"step": "Al(CH3)2Cl* → Al(CH3)2* + Cl*", "times": "3", "rev-vdW-DF2": [0.17, 0.46, 8.4, 9.2, 9.8], "r²SCAN+rVV10": [0.27, 7.5, 8.5, 9.2], "optB88-vdW": [0.15, 0.44, 8.6, 9.4, 10.0], "RPBE": [0.18, 0.47, 8.3, 9.2, 9.8], "bonds_at_the_saddle": "Al–Cl 3.79 Å", "log10_prefactor": 13.3}, {"step": "Al(CH3)2* → Al(CH3)* + CH3*", "rev-vdW-DF2": [-0.18, 0.36, 9.6, 10.2, 10.7], "r²SCAN+rVV10": [0.06, 0.47, 8.4, 9.3, 9.9], "optB88-vdW": [-0.29, 0.32, 10.1, 10.7, 11.1], "RPBE": [-0.4, 0.3, 10.3, 10.8, 11.3], "bonds_at_the_saddle": "Al–C 3.56 Å", "log10_prefactor": 13.5}, {"step": "Al(CH3)* → Al* + CH3*", "rev-vdW-DF2": [-0.15, 0.39, 7.7, 8.5, 9.0], "r²SCAN+rVV10": [-0.12, 0.43, 7.3, 8.1, 8.7], "optB88-vdW": [-0.17, 0.39, 7.8, 8.5, 9.0], "RPBE": [0.01, 0.63, 5.2, 6.3, 7.1], "bonds_at_the_saddle": "Al–C 3.16 Å", "log10_prefactor": 11.9}, {"step": "Al(CH3)2* + CH3* → Al(CH3)3*", "times": "2", "rev-vdW-DF2": [0.28, 8.5, 9.1, 9.6], "r²SCAN+rVV10": [0.12, 0.24, 9.6, 10.0, 10.3], "optB88-vdW": [0.32, 0.35, 8.4, 9.0, 9.5], "RPBE": [0.28, 0.32, 8.7, 9.3, 9.7], "bonds_at_the_saddle": "Al–C 2.78 Å", "log10_prefactor": 12.1}, {"step": "Al(CH3)3* → Al(CH3)3(g)", "times": "2", "rev-vdW-DF2": [1.25, 1.25, 5.7, 7.9, 9.4], "r²SCAN+rVV10": [1.51, 1.51, 2.9, 5.6, 7.4], "optB88-vdW": [1.26, 1.26, 5.6, 7.8, 9.3], "RPBE": [0.37, 0.37, 13.0, 13.1, 13.1], "log10_prefactor": 18.9}, {"step": "1/5 Cu9Al4(s) + Al* → 9/5 CuAl(s)", "reaction_energy_eV": {"rev-vdW-DF2": -0.4, "r²SCAN+rVV10": -0.63, "optB88-vdW": -0.31, "RPBE": -0.45}}]}, {"dose": "H2", "sum": "CCCHC(C)O* + 10 H2(g) + 3 Cl* + 6 F* + O* → CH3CCH(g) + C2H4(g) + 3 HCl(g) + 2 H2O(g) + 6 HF(g)", "steps": [{"step": "CCCHC(C)O* → CHCC* + CCO*", "rev-vdW-DF2": [0.82, 1.5, -1.4, 1.3, 3.3], "r²SCAN+rVV10": [0.83, 1.46, -1.0, 1.6, 3.5], "optB88-vdW": [0.73, 1.5, -1.4, 1.4, 3.3], "RPBE": [0.56, 1.14, 2.5, 4.5, 6.0], "bonds_at_the_saddle": "C–C 2.09 Å", "log10_prefactor": 14.5}, {"step": "CCO* → C2* + O*", "rev-vdW-DF2": [-0.35, 0.79, 4.6, 6.0, 7.0], "r²SCAN+rVV10": [-0.41, 0.9, 3.5, 5.1, 6.2], "optB88-vdW": [-0.48, 0.73, 5.3, 6.5, 7.4], "RPBE": [-0.19, 1.17, 0.6, 2.7, 4.1], "bonds_at_the_saddle": "C–O 1.77 Å", "log10_prefactor": 13.0}, {"step": "H2(g) → H2*", "times": "10", "rev-vdW-DF2": [-0.05, 0.0, 5.8, 5.7, 5.7], "r²SCAN+rVV10": [-0.05, 0.0, 5.8, 5.7, 5.7], "optB88-vdW": [-0.06, 0.0, 5.8, 5.7, 5.7], "RPBE": [0.01, 0.01, 5.8, 5.7, 5.7]}, {"step": "H2* → 2 H*", "times": "10", "rev-vdW-DF2": [-0.36, 0.49, 6.2, 6.9, 7.3], "r²SCAN+rVV10": [-0.34, 0.64, 4.6, 5.6, 6.2], "optB88-vdW": [-0.46, 0.47, 6.5, 7.1, 7.5], "RPBE": [-0.26, 0.63, 4.7, 5.7, 6.3], "bonds_at_the_saddle": "H–H 0.97 Å", "log10_prefactor": 11.2}, {"step": "CHCC* + H* → CH2CC*", "rev-vdW-DF2": [-0.56, 0.68, 6.1, 7.3, 8.1], "r²SCAN+rVV10": [-0.63, 0.71, 5.7, 7.0, 7.9], "optB88-vdW": [-0.45, 0.74, 5.4, 6.7, 7.6], "RPBE": [-0.51, 0.66, 6.3, 7.5, 8.3], "bonds_at_the_saddle": "C–H 1.72 Å", "log10_prefactor": 13.2}, {"step": "CH2CC* + H* → CH3CC*", "rev-vdW-DF2": [-0.06, 1.26, -0.5, 1.8, 3.5], "r²SCAN+rVV10": [-0.13, 1.23, -0.2, 2.1, 3.7], "optB88-vdW": [-0.03, 1.38, -1.7, 0.8, 2.6], "RPBE": [-0.42, 1.34, -1.3, 1.2, 2.9], "bonds_at_the_saddle": "C–H 1.68 Å", "log10_prefactor": 12.9}, {"step": "CH3CC* + H* → CH3CCH*", "rev-vdW-DF2": [-0.78, 0.79, 3.9, 5.3, 6.3], "r²SCAN+rVV10": [-0.76, 0.82, 3.6, 5.0, 6.1], "optB88-vdW": [-0.75, 0.9, 2.7, 4.3, 5.4], "RPBE": [-0.77, 1.06, 1.0, 2.9, 4.2], "bonds_at_the_saddle": "C–H 1.83 Å", "log10_prefactor": 12.2}, {"step": "CH3CCH* → CH3CCH(g)", "rev-vdW-DF2": [1.94, 1.94, -3.0, 0.5, 2.9], "r²SCAN+rVV10": [1.94, 1.94, -2.9, 0.5, 2.9], "optB88-vdW": [2.07, 2.07, -4.3, -0.6, 1.9], "RPBE": [1.35, 1.35, 3.3, 5.7, 7.3], "log10_prefactor": 17.6}, {"step": "C2* + H* → CHC*", "rev-vdW-DF2": [-0.29, 0.59, 6.5, 7.6, 8.3], "r²SCAN+rVV10": [-0.19, 0.69, 5.5, 6.8, 7.6], "optB88-vdW": [-0.25, 0.66, 5.8, 7.0, 7.9], "RPBE": [-0.43, 0.7, 5.4, 6.6, 7.5], "bonds_at_the_saddle": "C–H 1.77 Å", "log10_prefactor": 12.8}, {"step": "CHC* + H* → C2H2*", "rev-vdW-DF2": [-0.93, 0.63, 5.5, 6.6, 7.4], "r²SCAN+rVV10": [-0.93, 0.64, 5.4, 6.5, 7.3], "optB88-vdW": [-0.89, 0.76, 4.1, 5.5, 6.5], "RPBE": [-0.95, 0.85, 3.1, 4.7, 5.7], "bonds_at_the_saddle": "C–H 1.67 Å", "log10_prefactor": 12.2}, {"step": "C2H2* + H* → CH2CH*", "rev-vdW-DF2": [-0.24, 0.78, 4.9, 6.3, 7.3], "r²SCAN+rVV10": [-0.21, 0.87, 4.0, 5.5, 6.6], "optB88-vdW": [-0.16, 0.85, 4.2, 5.7, 6.8], "RPBE": [-0.18, 0.85, 4.2, 5.7, 6.8], "bonds_at_the_saddle": "C–H 1.55 Å", "log10_prefactor": 13.2}, {"step": "CH2CH* + H* → C2H4*", "rev-vdW-DF2": [-0.82, 0.51, 7.8, 8.8, 9.5], "r²SCAN+rVV10": [-1.0, 0.4, 9.0, 9.8, 10.3], "optB88-vdW": [-0.73, 0.59, 6.9, 8.1, 8.8], "RPBE": [-0.92, 0.5, 8.0, 8.9, 9.5], "bonds_at_the_saddle": "C–H 1.92 Å", "log10_prefactor": 13.3}, {"step": "C2H4* → C2H4(g)", "rev-vdW-DF2": [1.38, 1.38, 2.6, 5.0, 6.7], "r²SCAN+rVV10": [1.38, 1.38, 2.6, 5.1, 6.8], "optB88-vdW": [1.48, 1.48, 1.5, 4.2, 6.0], "RPBE": [0.81, 0.81, 8.6, 10.0, 11.0], "log10_prefactor": 17.2}, {"step": "Cl* + H* → HCl*", "times": "3", "rev-vdW-DF2": [1.66, 1.69, -4.7, -1.6, 0.5], "r²SCAN+rVV10": [1.69, 1.73, -5.1, -2.0, 0.2], "optB88-vdW": [1.81, 1.86, -6.5, -3.1, -0.8], "RPBE": [1.66, 1.71, -4.9, -1.8, 0.4], "bonds_at_the_saddle": "Cl–H 1.47 Å", "log10_prefactor": 13.2}, {"step": "HCl* → HCl(g)", "times": "3", "rev-vdW-DF2": [11.0, 11.5, 11.9], "r²SCAN+rVV10": [0.34, 0.34, 10.8, 11.4, 11.8], "optB88-vdW": [0.35, 0.35, 10.8, 11.4, 11.8], "RPBE": [-0.02, 0.0, 13.0, 13.1, 13.1], "log10_prefactor": 14.4}, {"step": "F* + H* → HF*", "times": "6", "rev-vdW-DF2": [1.7, 1.77, -5.6, -2.2, 0.1], "r²SCAN+rVV10": [1.68, 1.75, -5.3, -2.0, 0.3], "optB88-vdW": [1.9, 1.97, -7.7, -4.0, -1.4], "RPBE": [1.69, 1.82, -5.7, -2.5, -0.2], "bonds_at_the_saddle": "F–H 1.20 Å", "log10_prefactor": 13.3}, {"step": "HF* → HF(g)", "times": "6", "rev-vdW-DF2": [0.42, 0.42, 10.6, 11.3, 11.8], "r²SCAN+rVV10": [0.51, 0.51, 9.7, 10.6, 11.2], "optB88-vdW": [0.42, 0.42, 10.6, 11.3, 11.8], "RPBE": [0.16, 0.16, 13.0, 13.1, 13.1], "log10_prefactor": 15.0}, {"step": "H* + O* → OH*", "times": "2", "rev-vdW-DF2": [0.05, 1.01, 2.9, 4.7, 5.9], "r²SCAN+rVV10": [-0.08, 0.96, 3.4, 5.1, 6.3], "optB88-vdW": [0.21, 1.17, 1.2, 3.3, 4.7], "RPBE": [-0.01, 1.03, 2.6, 4.5, 5.7], "bonds_at_the_saddle": "O–H 1.45 Å", "log10_prefactor": 13.5}, {"step": "OH* + H* → H2O*", "times": "2", "rev-vdW-DF2": [0.88, 1.3, -0.4, 2.0, 3.7], "r²SCAN+rVV10": [0.74, 1.37, -1.1, 1.4, 3.2], "optB88-vdW": [1.07, 1.41, -1.5, 1.1, 2.9], "RPBE": [0.77, 1.29, -0.2, 2.1, 3.7], "bonds_at_the_saddle": "O–H 1.32 Å", "log10_prefactor": 13.4}, {"step": "H2O* → H2O(g)", "times": "2", "rev-vdW-DF2": [0.76, 0.76, 8.1, 9.4, 10.2], "r²SCAN+rVV10": [0.89, 0.89, 6.8, 8.3, 9.3], "optB88-vdW": [0.76, 0.76, 8.1, 9.3, 10.2], "RPBE": [0.42, 0.42, 11.7, 12.4, 12.8], "log10_prefactor": 16.0}]}]}, "competing_reactions": {"fastest_steps_of_each_reactant_and_ligand": {"Cu(hfac)(cod)*": [{"step": "Cu(hfac)(cod)* → Cu(cod)* + hfac*", "note": "Its lowest proposed path had no saddle. Any further barrier is the height of a pose on that path over the lowest one.", "rev-vdW-DF2": [-0.78, 0.0, 13.0, 13.1, 13.1], "r²SCAN+rVV10": [-0.73, 0.0, 13.0, 13.1, 13.1], "optB88-vdW": [-0.65, 0.0, 13.0, 13.1, 13.1], "RPBE": [-0.47, 0.35, 9.1, 9.7, 10.2], "log10_prefactor": 13.1}, {"step": "Cu(hfac)(cod)* → Cu(CF2C(O)CHC(CF3)O)(cod)* + F*, with no saddle by assumption", "values": "as above"}, {"step": "Cu(hfac)(cod)* → Cu(hfac)* + cod*", "rev-vdW-DF2": [-0.75, 0.47, 9.0, 9.8, 10.4], "r²SCAN+rVV10": [0.67, 6.8, 8.0, 8.9], "optB88-vdW": [-0.78, 0.43, 9.4, 10.1, 10.7], "RPBE": [-0.61, 0.52, 8.5, 9.4, 10.0], "bonds_at_the_saddle": "Cu–C 3.60 Å", "log10_prefactor": 14.0}, {"step": "Cu(hfac)(cod)* → Cu(hfac)(cod)(g)", "rev-vdW-DF2": [3.26, 3.26, -14.7, -8.7, -4.5], "r²SCAN+rVV10": [3.56, 3.56, -17.8, -11.3, -6.8], "optB88-vdW": [3.63, 3.63, -18.6, -11.9, -7.3], "RPBE": [1.13, 1.13, 8.1, 10.1, 11.4], "log10_prefactor": 20.0}], "Al(CH3)2Cl*": [{"step": "Al(CH3)2Cl* → Al(CH3)2* + Cl*", "values": "as above"}, {"step": "Al(CH3)2Cl* → Al(CH3)Cl* + CH3*", "rev-vdW-DF2": [-0.12, 7.1, 8.1, 8.8], "r²SCAN+rVV10": [0.09, 0.65, 6.0, 7.2, 8.0], "optB88-vdW": [-0.2, 0.54, 7.2, 8.2, 8.9], "RPBE": [-0.18, 0.59, 6.7, 7.7, 8.5], "bonds_at_the_saddle": "Al–C 2.60 Å", "log10_prefactor": 12.9}, {"step": "Al(CH3)2Cl* → Al(CH3)2Cl(g)", "rev-vdW-DF2": [1.61, 1.61, 1.6, 4.4, 6.4], "r²SCAN+rVV10": [1.83, 1.83, -0.8, 2.5, 4.7], "optB88-vdW": [1.65, 1.65, 1.2, 4.1, 6.1], "RPBE": [0.77, 0.77, 10.6, 11.8, 12.7], "log10_prefactor": 18.6}], "H2*": [{"step": "H2* → H2(g)", "rev-vdW-DF2": [0.05, 0.05, 12.0, 12.0, 11.9], "r²SCAN+rVV10": [0.05, 0.05, 12.1, 12.0, 11.9], "optB88-vdW": [0.06, 0.06, 11.9, 11.9, 11.8], "RPBE": [-0.01, 0.0, 12.7, 12.5, 12.4], "log10_prefactor": 12.4}, {"step": "H2* → 2 H*", "values": "as above"}], "cod*": [{"step": "cod* → cod(g)", "values": "as above"}, {"step": "cod* → cyclo[CH2CH2CHCHCH2CHCHCH]* + H*", "rev-vdW-DF2": [0.24, 0.92, 4.1, 5.5, 6.5], "r²SCAN+rVV10": [0.3, 0.96, 3.6, 5.1, 6.2], "optB88-vdW": [0.18, 0.94, 3.8, 5.3, 6.3], "RPBE": [0.57, 1.26, 0.4, 2.5, 4.0], "bonds_at_the_saddle": "C–H 1.81 Å", "log10_prefactor": 13.6}], "hfac*": [{"step": "hfac* → CF2C(O)CHC(CF3)O* + F*", "rev-vdW-DF2": [-1.87, 0.01, 12.6, 12.6, 12.6], "r²SCAN+rVV10": [-1.89, 0.0, 12.9, 12.8, 12.8], "optB88-vdW": [-1.96, 0.0, 12.7, 12.7, 12.7], "RPBE": [-2.03, 0.06, 12.0, 12.1, 12.1], "bonds_at_the_saddle": "C–F 1.57 Å", "log10_prefactor": 12.6}, {"step": "hfac* → CF3C(O)CC(CF3)O* + H*", "rev-vdW-DF2": [0.68, 1.77, -3.5, -0.4, 1.7], "r²SCAN+rVV10": [0.75, 1.81, -3.9, -0.8, 1.4], "optB88-vdW": [0.67, 1.91, -4.9, -1.7, 0.6], "RPBE": [1.67, -2.4, 0.5, 2.5], "bonds_at_the_saddle": "C–H 1.56 Å", "log10_prefactor": 15.1}], "CH3*": [{"step": "CH3* → CH2* + H*", "rev-vdW-DF2": [0.47, 1.75, -4.9, -2.0, 0.1], "r²SCAN+rVV10": [0.65, 1.89, -6.4, -3.1, -0.9], "optB88-vdW": [0.37, 1.79, -5.3, -2.3, -0.1], "RPBE": [0.61, 1.88, -6.2, -3.0, -0.8], "bonds_at_the_saddle": "C–H 1.62 Å", "log10_prefactor": 13.5}, {"step": "CH3* → CH3(g)", "rev-vdW-DF2": [2.46, 2.46, -9.4, -5.0, -2.0], "r²SCAN+rVV10": [2.31, 2.31, -7.8, -3.7, -0.9], "optB88-vdW": [2.5, 2.5, -9.7, -5.3, -2.2], "RPBE": [2.09, 2.09, -5.4, -1.8, 0.8], "log10_prefactor": 16.6}]}, "the_precursor_alone": {"about": "One dose and purge of the precursor on the clean face at 400 °C, in rev-vdW-DF2's simulation.", "gases_given_off_less_taken_up_per_nm2": {"Cu(hfac)(cod)(g)": -1.1, "H2(g)": 0.86, "cod(g)": 0.52, "cyclo[CHCHCHCHCHCHCHCH](g)": 0.34, "cyclo[CH2CH2CHCHCHCHCHCH](g)": 0.19}, "left_on_each_nm2": {"F*": 6.3, "O*": 1.1, "CCCHC(C)O*": 1.0, "Al*": 0.78, "Cu*": 0.3}, "one_of_its_routes": "4/5 CuAl(s) + Cu(hfac)(cod)(g) → 1/5 Cu9Al4(s) + cod(g) + CCCHC(C)O* + 6 F* + O*", "steps": [{"step": "Cu(hfac)(cod)(g) → Cu(hfac)(cod)*", "values": "as above"}, {"step": "Cu(hfac)(cod)* → Cu(CF2C(O)CHC(CF3)O)(cod)* + F*, with no saddle by assumption", "values": "as above"}, {"step": "Cu(CF2C(O)CHC(CF3)O)(cod)* → Cu(cod)* + CF2C(O)CHC(CF3)O*", "values": "as above"}, {"step": "CF2C(O)CHC(CF3)O* → CF3C(O)CHC(CF)O* + F*", "values": "as above"}, {"step": "CF3C(O)CHC(CF)O* → CF2C(O)CHC(CF)O* + F*", "values": "as above"}, {"step": "Cu(cod)* → Cu* + cod*", "values": "as above"}, {"step": "cod* → cod(g)", "values": "as above"}, {"step": "CF2C(O)CHC(CF)O* → CC(O)CHC(CF2)O* + F*", "values": "as above"}, {"step": "CC(O)CHC(CF2)O* → CC(O)CHC(CF)O* + F*", "values": "as above"}, {"step": "CC(O)CHC(CF)O* → CC(O)CHC(C)O* + F*", "values": "as above"}, {"step": "CC(O)CHC(C)O* → CCCHC(C)O* + O*", "values": "as above"}, {"step": "Cu* → Cu(s)", "values": "as above"}, {"step": "9/5 CuAl(s) → 1/5 Cu9Al4(s) + Al*", "times": "4/9", "values": "as above"}, {"step": "9/4 Cu(s) + Al* → 1/4 Cu9Al4(s)", "times": "4/9", "reaction_energy_eV": {"rev-vdW-DF2": -0.84, "r²SCAN+rVV10": -1.13, "optB88-vdW": -0.69, "RPBE": -0.91}}]}, "by_thermodynamics": {"about": "Each reactant's most favourable overall reaction by itself or with the film, whatever its rate, among the calculated solids and this network's gases, by rev-vdW-DF2's free energy at 300 °C.", "Cu(hfac)(cod)": {"reaction": "151/5 CuAl(s) + Cu(hfac)(cod)(g) → 52/15 Cu9Al4(s) + 2/3 Al2O3(s) + 13/4 Al4C3(s) + 2 AlF3(s) + 13/4 CH4(g)", "electronic energy, and free energy at 200, 300 and 400 °C with each gas at 1 bar, in eV": {"rev-vdW-DF2": [-27.51, -28.57, -28.67, -28.8], "r²SCAN+rVV10": [-30.35, -31.41, -31.51, -31.64], "optB88-vdW": [-30.02, -31.08, -31.18, -31.31], "RPBE": [-22.16, -23.22, -23.32, -23.45]}, "agreement": "The functionals agree on the sign at 300 °C, where they differ by up to 8.19 eV, or 29% of its mean size."}, "Al(CH3)2Cl": {"reaction": "Al(CH3)2Cl(g) → 1/6 Al4C3(s) + 1/3 AlCl3(s) + 3/2 CH4(g)", "electronic energy, and free energy at 200, 300 and 400 °C with each gas at 1 bar, in eV": {"rev-vdW-DF2": [-1.28, -1.12, -1.09, -1.06], "r²SCAN+rVV10": [-1.42, -1.27, -1.24, -1.2], "optB88-vdW": [-1.3, -1.15, -1.12, -1.08], "RPBE": [-0.7, -0.54, -0.51, -0.48]}, "agreement": "The functionals agree on the sign at 300 °C, where they differ by up to 0.73 eV, or 74% of its mean size."}, "H2": "none"}, "decomposition_in_the_gas": {"method": "Single points in Gaussian bases in our DFT code, on PBE0-D3(BJ) structures, for the single steps that a search with the learned potential OrbMol-v2 found likeliest. Saddles have transition-state theory's rates, and bonds that break without one a ceiling, from rejoining at every collision. The rates are for 10 Pa of the vapour in 100 Pa of N2, and are forward ones alone, so less is lost where the products rejoin. Surfaces, chains and routes of several steps aren't counted, and can be far faster. Against 5 measured rates of silanes' and aluminium alkyls' eliminations at high pressure, the rates were off by a mean factor of 18.1 in ωB97M-V, 19.8 in PBE0-D3(BJ) and 86.0 in r²SCAN-D4. As free-energy barriers, in ωB97M-V, 8 differences between them of over 0.2 eV (0.68 on average) were 29% off, and 100% had the right sign. So ωB97M-V missed our pass mark (tenfold, with differences under 50% off and 85% right in sign). No transition metal's rate was checked, nor the slowing at low pressure. These rates aren't in the simulation.", "Cu(hfac)(cod)": {"fastest_at_400_°C": "Cu(hfac)(cod) → Cu(hfac) + cod", "doubts": ["A cyclic diene can pass its hydrogens to the metal and on to another ligand, or lose them as H2, in several steps, which the total lacks."], "log10 of a ceiling on the calculated channels' forward rate per second at 200, 300 and 400 °C": {"ωB97M-V": [0.4, 3.7, 6.0], "PBE0-D3(BJ)": [-0.7, 2.9, 5.3], "r²SCAN-D4": [-4.5, -0.3, 2.7], "ωB97M(2)": [-2.8, 1.1, 3.8]}}, "Al(CH3)2Cl": {"fastest_at_400_°C": "Al(CH3)2Cl → Al(CH3)Cl + CH3", "doubts": ["Some of these results are doubtful; see the notes after them."], "log10 of a ceiling on the calculated channels' forward rate per second at 200, 300 and 400 °C": {"ωB97M-V": [-21.8, -14.8, -9.9], "PBE0-D3(BJ)": [-19.4, -12.7, -8.2], "r²SCAN-D4": [-18.0, -11.5, -7.2], "ωB97M(2)": [-21.3, -14.4, -9.6], "CCSD(T)": [-20.6, -13.8, -9.1]}, "notes_on_the_results": {"doubts": ["The splitting of Al2(CH3)4Cl2 isn't counted as decomposition. In ωB97M-V, 0.942% of the formula units in 10 Pa are single Al(CH3)2Cl at 100 °C, and 100% at 400 °C. The total lacks their reactions with each other, and the oligomers' own channels."]}}, "H2": {"fastest_at_400_°C": "H2 → 2 H", "log10 of a ceiling on the calculated channels' forward rate per second at 200, 300 and 400 °C": {"ωB97M-V": [-39.8, -31.6, -25.8], "PBE0-D3(BJ)": [-38.0, -30.1, -24.5], "r²SCAN-D4": [-39.4, -31.3, -25.6], "ωB97M(2)": [-39.8, -31.6, -25.8], "CCSD(T)": [-40.2, -31.9, -26.1]}}}}, "simulated_growth": {"about": "Simulated every 25 °C. Growth is the metal's atoms a nm² in the last cycle, and counts from 0.15. It's unlimited, as in chemical vapour deposition, if it's over 30 or if a dose of the precursor by itself still deposits over a quarter as much after 200 to 1,900 s of it, on the shared steps, which lack any traps or routes that this cycle's add. That deposit may then still be changing, by tenfold or more. What one reactant deposits otherwise is named at about that share, and etching is a net loss of the metal. Such rates assume an endless supply of gas. Self-limited growth needn't be saturated, since the cycle may clear the residues that stop a reactant by itself. A window is where growth is self-limited, the metal's share of the deposit is within 9 at.% of the film's, the precursor doesn't go on depositing with its residues, and no foreign solid is named. One is named only if it's favoured at the end of every dose (in unlimited growth, of the precursor's), among the elements and the incomplete set of compounds, nearly all binary, that were calculated. The face also has to hold over one atom a nm² of each of its foreign elements, even if only in whole ligands, so a solid may be favoured within a window too. Of several, the one that gains most for each of its atoms is named, though another may be more stable. Where the cycles swing, and no solid passes that test in all of them, one that passes it in over half of them is named. All four functionals put every checked deposition from a halide, a carbonyl or RuO4 too far uphill, by about half of its enthalpy's mean size, so a lack of growth, or etching, may be false even where they agree.", "doubt": "As the precursor lands, a ligand already lets go of much of its hold on the metal, so its binding includes that, and its first barriers aren't those of the whole molecule. Whether a search finds such a form is partly chance, and can make similar precursors' binding differ by over 2 eV. The precursor's carbon has no sink in the model's main runs, so any that stays shuts the face, and limits the growth by assumption. A lack of deposition by the precursor alone, or a window's upper end, is therefore no sign that it's stable. In the other limit, if its carbon can also become graphite with no barrier, which may be too easy, the precursor alone still stops up to 650 °C in rev-vdW-DF2. Other residues, or fragments that don't reach bare C, can still shut the face, so that is no sign of stability either. Near or below the simulated amounts of F* and O*, DFT's layers rebuild the face or react, so their saturation is unsure, and a real face may go on reacting.", "rev-vdW-DF2": {"outcomes": {"50 to 225 °C": "no growth of CuAl, with solid Al2O3 favoured", "250 °C": "no growth of CuAl, with solid C favoured", "275 to 475 °C": "no growth of CuAl, with solid Al2O3 favoured", "500 °C": "no growth of CuAl, with solid Al2O3 favoured; the co-reactant by itself, from the clean face, goes on depositing its own metal", "525 °C": "growth, off the film's composition, with solid Al2O3 favoured; the co-reactant by itself, from the clean face, goes on depositing its own metal", "550 to 575 °C": "growth, off the film's composition; the co-reactant by itself, from the clean face, goes on depositing its own metal", "600 °C": "growth; the co-reactant by itself, from the clean face, goes on depositing its own metal", "625 °C": "growth, off the film's composition; the co-reactant by itself, from the clean face, goes on depositing its own metal", "650 °C": "the cycles deposit an excess of the co-reactant's metal, off the film's composition; the co-reactant by itself, from the clean face, goes on depositing its own metal"}, "°C": [100, 150, 200, 250, 300, 350, 400], "Cu in a cycle": [0, 0, 0, 0, 0.011, 0.0071, 0], "Al in a cycle": [0, 0, 0, 0, 0, 0.016, 0], "Cu from the precursor alone, with no sink for its carbon": [0, 0, 0, 0, 0, 0, 0], "Cu from the precursor alone, if its residues can form solids, and its carbon graphite, with no barrier": [0, 0, 0, 0, 0, 0, 0], "still_changing_in_the_last_cycle": "300 to 375 °C", "earlier_cycles_that_did_grow_where_the_last_doesn't,_if_ten_or_more": {"400 °C": 16}, "where_the_layer_swings_from_cycle_to_cycle_so_that_the_last_ones'_mean_is_given": "625 °C", "C left in broken ligands by its first dose": [5.7, 5.7, 5.7, 5.6, 5.4, 5.2, 5.2], "at_400_°C_where_the_cycles_give_no_growth": {"left_on_each_nm2": {"O*": 10, "Al*": 0.67, "Cl*": 0.54, "Cu*": 0.35}, "most_limiting_step": "CH3* → CH2* + H*, in the dose and purge of Al(CH3)2Cl. Its barrier on the bare face is 1.75 eV. Made ten times faster both ways, it raises the growth a few cycles later from 0.0013 to 0.022, the most of 44 tried that pile up no residue. Over the last 20 of 200 more cycles the mean growth is 0.013 with that haste, and 0.0013 without."}}, "r²SCAN+rVV10": {"outcomes": {"50 to 275 °C": "no growth of CuAl, with solid Al2O3 favoured", "300 to 575 °C": "the cycles deposit an excess of the co-reactant's metal, with solid Al2O3 favoured; the co-reactant by itself, from the clean face, goes on depositing its own metal", "600 to 625 °C": "the cycles deposit an excess of the co-reactant's metal, off the film's composition, with solid Al2O3 favoured; the co-reactant by itself, from the clean face, goes on depositing its own metal", "650 °C": "the cycles deposit an excess of the co-reactant's metal, off the film's composition; the co-reactant by itself, from the clean face, goes on depositing its own metal"}, "°C": [100, 150, 200, 250, 300, 350, 400], "Cu in a cycle": [0, 0, 0, 0, 0.0092, 0.0083, 0], "Al in a cycle": [0, 0, 0.017, 0.049, 1.3, 13, 91], "Cu from the precursor alone, with no sink for its carbon": [0.019, 0, 0, 0, 0, 0, 0], "Cu from the precursor alone, if its residues can form solids, and its carbon graphite, with no barrier": [0.019, 0, 0, 0, 0, 0, 0], "atoms from Al(CH3)2Cl alone, in one dose after a long exposure of the clean face": [0, 0, 0, 0, 0.25, 3.6, 65], "still_changing_in_the_last_cycle": "200, 250 and 350 °C", "C left in broken ligands by its first dose": [4.3, 6.0, 6.3, 6.1, 5.8, 5.8, 5.7], "at_275_°C_where_the_cycles_give_no_growth": {"left_on_each_nm2": {"Al*": 8.1, "F*": 8.0, "O*": 3.4, "Cl*": 1.5}, "most_limiting_step": "The face is still slowly filling with O, of which the doses remove less than they bring."}}, "optB88-vdW": {"outcomes": {"50 to 250 °C": "no growth of CuAl, with solid Al2O3 favoured", "275 °C": "no growth of CuAl, with solid C favoured", "300 to 450 °C": "no growth of CuAl, with solid Al2O3 favoured", "475 to 525 °C": "no growth of CuAl, with solid Al2O3 favoured; the co-reactant by itself, from the clean face, goes on depositing its own metal", "550 °C": "growth, off the film's composition, with solid Al2O3 favoured; the co-reactant by itself, from the clean face, goes on depositing its own metal", "575 to 625 °C": "growth, off the film's composition; the co-reactant by itself, from the clean face, goes on depositing its own metal", "650 °C": "growth; the co-reactant by itself, from the clean face, goes on depositing its own metal"}, "°C": [100, 150, 200, 250, 300, 350, 400], "Cu in a cycle": [0, 0, 0, 0, 0, 0.011, 0.013], "Al in a cycle": [0, 0, 0, -0.013, 0, 0.0052, 0.0062], "Cu from the precursor alone, with no sink for its carbon": [0, 0, 0, 0, 0, 0, 0], "Cu from the precursor alone, if its residues can form solids, and its carbon graphite, with no barrier": [0, 0, 0, 0, 0, 0, 0], "still_changing_in_the_last_cycle": "275 and 375 to 425 °C", "where_the_film_loses_almost_only_Al,_which_can't_last": "250 °C", "C left in broken ligands by its first dose": [6.7, 6.0, 5.7, 5.7, 5.7, 5.6, 5.6], "at_400_°C_where_the_cycles_give_no_growth": {"left_on_each_nm2": {"O*": 9.9, "Cu*": 2.4, "Cl*": 1.1, "F*": 0.6}, "most_limiting_step": "The face is still slowly filling with O, of which the doses remove less than they bring."}}, "RPBE": {"outcomes": {"50 to 300 °C": "no growth of CuAl, with solid Al2O3 favoured", "325 to 400 °C": "the cycles deposit an excess of the co-reactant's metal, with solid C favoured", "425 to 450 °C": "the cycles deposit an excess of the co-reactant's metal, with solid C favoured; the co-reactant by itself, from the clean face, goes on depositing its own metal", "475 to 500 °C": "no growth of CuAl, with solid Al2O3 favoured; the co-reactant by itself, from the clean face, goes on depositing its own metal", "525 °C": "growth, with solid Al2O3 favoured; the co-reactant by itself, from the clean face, goes on depositing its own metal", "550 °C": "growth, with solid C favoured; the co-reactant by itself, from the clean face, goes on depositing its own metal", "575 °C": "growth, off the film's composition; the co-reactant by itself, from the clean face, goes on depositing its own metal", "600 to 625 °C": "growth; the co-reactant by itself, from the clean face, goes on depositing its own metal", "650 °C": "growth, off the film's composition; the co-reactant by itself, from the clean face, goes on depositing its own metal"}, "°C": [100, 150, 200, 250, 300, 350, 400], "Cu in a cycle": [0, 0, 0, 0, 0, 0.009, 0.0082], "Al in a cycle": [0, 0, 0, 0.059, 3.3, 47], "Cu from the precursor alone, with no sink for its carbon": [0, 0, 0, 0, 0, 0, 0], "Cu from the precursor alone, if its residues can form solids, and its carbon graphite, with no barrier": [0, 0, 0, 0, 0, 0, 0], "still_changing_in_the_last_cycle": "350 to 475 °C", "C left in broken ligands by its first dose": [3.9, 3.7, 3.5, 3.4, 3.3, 3.1, 3.0], "at_300_°C_where_the_cycles_give_no_growth": {"left_on_each_nm2": {"Al*": 6.4, "F*": 5.2, "O*": 1.8, "CHCC*": 0.38}, "most_limiting_step": "The face is still slowly filling with O, of which the doses remove less than they bring."}}, "rev-vdW-DF2, if every adsorbate crowds every other": {"50 to 325 °C": "no growth of CuAl, with solid Al2O3 favoured", "350 to 450 °C": "no growth of CuAl, with solid C favoured", "475 to 650 °C": "no growth of CuAl, with solid Al2O3 favoured"}, "rev-vdW-DF2, if a metal atom can join or leave the film with one halogen, as at a kink": {"50 to 225 °C": "no growth of CuAl, with solid Al2O3 favoured", "250 °C": "no growth of CuAl, with solid C favoured", "275 to 475 °C": "no growth of CuAl, with solid Al2O3 favoured", "500 °C": "no growth of CuAl, with solid Al2O3 favoured; the co-reactant by itself, from the clean face, goes on depositing its own metal", "525 °C": "growth, off the film's composition, with solid Al2O3 favoured; the co-reactant by itself, from the clean face, goes on depositing its own metal", "550 to 575 °C": "growth, off the film's composition; the co-reactant by itself, from the clean face, goes on depositing its own metal", "600 °C": "growth; the co-reactant by itself, from the clean face, goes on depositing its own metal", "625 °C": "growth, off the film's composition; the co-reactant by itself, from the clean face, goes on depositing its own metal", "650 °C": "the cycles deposit an excess of the co-reactant's metal, off the film's composition; the co-reactant by itself, from the clean face, goes on depositing its own metal"}}, "one_simulated_cycle": {"about": "Cycle 100 of rev-vdW-DF2's simulation at 400 °C, on each nm². Only the largest amounts are given.", "doses": [{"dose": "Cu(hfac)(cod)", "gases_given_off_less_taken_up": {"AlCl(g)": 0.11}, "left_after_its_purge": {"O*": 10, "Al*": 0.66, "Cl*": 0.42, "Cu*": 0.35}, "change_in_solids": {"CuAl(s)": -0.19, "Cu9Al4(s)": 0.021}}, {"dose": "Al(CH3)2Cl", "gases_given_off_less_taken_up": {"Al(CH3)2Cl(g)": -140000, "Al(CH3)3(g)": 68000, "Al(CH3)Cl2(g)": 68000, "CH3(g)": 42, "[Al(CH3)2Cl]2(g)": -39, "AlCl(g)": 21, "AlCl3(g)": 5.1}, "left_after_its_purge": {"O*": 10, "Cl*": 0.95, "Al*": 0.69, "Cu*": 0.34}, "change_in_solids": {"CuAl(s)": 0.86, "Cu9Al4(s)": -0.095}}, {"dose": "H2", "gases_given_off_less_taken_up": {"AlCl(g)": 0.41, "H2(g)": -0.012, "HF(g)": 0.008, "HCl(g)": 0.0077}, "left_after_its_purge": {"O*": 10, "Al*": 0.67, "Cl*": 0.54, "Cu*": 0.35}, "change_in_solids": {"CuAl(s)": -0.68, "Cu9Al4(s)": 0.074}}]}, "simulated_window_up_to_400_°C": {"rev-vdW-DF2": "none", "r²SCAN+rVV10": "none", "optB88-vdW": "none", "RPBE": "none", "agreement": "No functional has one.", "rev-vdW-DF2, if every adsorbate crowds every other": "none", "rev-vdW-DF2, if the steps whose tops weren't found have no barrier": "none", "rev-vdW-DF2, if a metal atom can join or leave the film with one halogen, as at a kink": "none"}}